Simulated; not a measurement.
{"material": "amorphous SiO₂/largely crystalline HfO₂ with an oxide layer of 50% Ba and 50% In", "family": "dipole layers between amorphous silica and largely crystalline hafnia", "design": {"dopant": "In", "codopant": "Ba", "share": 50}, "added_cations_1e14_per_cm2": {"Ba": 3.63, "In": 3.63}, "method": "Learned potentials made this structure. NEP89 quenched the two films, and PET-MAD relaxed them, and then, with every mass set to 25 u, melted the middle of the stack at 5000 K, held it at 3200 K for 4.5 ps, cooled it to 1400 K in 9 ps and then to 100 K, and relaxed it. r²SCAN at 500 eV (PAW, Γ point, dipole correction) then relaxed it for up to 12 steps, towards 0.12 eV/Å. Atoms tagged 0 stayed where the potentials put them, and those tagged 2 moved as one body. The undoped stacks' and crystalline oxides' values were calculated beforehand in the DFT code, with the same PAW files. A threshold shift is the vacuum step of a blank, which is the same stack with a layer of HfO₂, less this stack's.", "check_against_measurements": "This method missed its check: for six elements, differences between mean shifts were 0.32 V off, where 0.25 was allowed and predicting no change gives 0.44. That supports a large change's direction, and not its size. The other quantities are unchecked. No measured shift was compared for Ba. No measured shift was compared for In.", "limits": "There is no silicon channel, gate metal or fixed charge, and the layer was put at the interface by hand. The potentials have no explicit long-range electrostatics. PET-MAD's energies favour large dipoles more than r²SCAN's do, so it probably exaggerates differences between layers. The slab's free faces can set its gap. The melt's height is fixed by an assumed volume for each oxide, which the added thickness mostly repeats.", "note": "This is one small glass. Its step scatters from glass to glass by 0.6 to 1.2 V, depending on the layer, so only the mean of many is a prediction. A state's shares are as the DFT code divides it among the atoms, and another division would give other shares.", "zero_of_the_shifts": "The blank only adds HfO₂ to HfO₂, which should shift nothing, yet its vacuum step lies 0.26 ± 0.05 V from that of the stack with no layer, for an unknown cause. So the zero of these shifts is unsure by about that much, and those from the blank were mostly more negative than the measured ones.", "threshold_shift_of_all_cells_V": {"mean": -0.942, "standard_error": 0.076, "cells": 127, "mean_from_the_stack_with_no_layer": -0.672}, "r2SCAN": {"vacuum_step_hafnia_less_silica_eV": -0.134, "slab_gap_eV": 3.783, "highest_filled_state_shares": {"Si": 0.0, "O": 0.95, "Hf": 0.04, "In": 0.0, "Ba": 0.0}, "lowest_empty_state_shares": {"Si": 0.07, "O": 0.61, "Hf": 0.09, "In": 0.12, "Ba": 0.11}, "threshold_shift_V": -0.718, "largest_force_left_eV_per_angstrom": 0.084, "dopants": {"Ba": {"effective_coordination_number": 5.53, "oxygen_bond_angstrom": 2.737, "share_of_its_oxygens_on_Si": 0.56, "share_of_its_oxygens_on_Hf": 0.56}, "In": {"effective_coordination_number": 4.91, "oxygen_bond_angstrom": 2.124, "share_of_its_oxygens_on_Si": 0.33, "share_of_its_oxygens_on_Hf": 0.71}}, "Si_O_Si_bridges": 43, "oxygens_on_one_Si": 10, "O_O_bonds": 0}, "structure_from_the_learned_potentials": {"cell_angstrom": [10.5, 10.5, 29.0], "elements": "Si O Si O O O O O O Si O O O O Si Si O Si O Si O O O O Si O Si Si O O Si O O Si Si Si O O O Si O Si O O O Si Si Si Si O O O O O O O O O O O Si Si O O Si O O Si O O O O O O O Hf Hf O O Hf O O O Hf O O Hf O Hf O O Hf O Hf O O Hf Hf O O Hf O O Hf O O O O Hf Hf Hf O O O O O Hf O Hf O O O O O O O O Hf Hf O O O Hf Hf Hf O O O O O O Hf Hf O In Ba O In O O O Ba In Ba O O Ba O O O In O", "tags": "000101000011010100011110011110011111011001010010000110010001110111100011112121111121212121212111112212112121222211122122222112111221221212221222111111111111111111", "positions_angstrom": [[9.522, 5.212, 6.223], [1.116, 10.161, 7.433], [8.882, 2.516, 6.216], [2.734, 1.939, 11.326], [2.77, 6.05, 5.39], [8.322, 3.132, 12.37], [8.828, 3.955, 5.439], [6.67, 3.954, 8.789], [2.35, 8.626, 5.508], [1.227, 9.735, 5.844], [8.062, 7.254, 9.727], [8.697, 6.667, 12.185], [7.623, 1.512, 5.949], [4.74, 8.237, 9.929], [9.323, 7.994, 6.162], [3.259, 4.508, 8.967], [2.025, 3.406, 5.128], [4.542, 7.228, 8.673], [2.175, 1.933, 7.178], [3.898, 1.037, 10.57], [8.641, 1.493, 10.265], [0.805, 1.714, 9.416], [5.343, 1.858, 10.52], [5.944, 7.46, 7.855], [6.15, 8.318, 6.475], [4.473, 10.219, 11.401], [7.411, 6.858, 11.193], [9.528, 7.926, 9.296], [3.068, 0.528, 9.22], [8.635, 5.38, 7.59], [1.447, 2.0, 5.721], [6.804, 10.117, 10.064], [7.621, 0.706, 13.053], [4.858, 9.699, 15.324], [9.144, 2.855, 11.021], [1.488, 2.69, 10.558], [1.71, 0.561, 5.0], [4.2, 3.244, 9.013], [5.135, 9.034, 16.844], [3.375, 7.465, 5.958], [9.518, 6.581, 5.38], [8.066, 2.107, 13.666], [7.717, 8.217, 6.055], [4.045, 5.855, 9.408], [3.365, 7.484, 7.584], [2.111, 4.739, 6.104], [10.186, 7.483, 12.062], [8.258, 4.146, 8.565], [6.875, 0.624, 7.115], [3.033, 4.495, 7.399], [9.944, 7.774, 7.668], [6.596, 8.334, 11.795], [0.212, 2.902, 11.516], [5.924, 9.937, 6.567], [8.842, 2.826, 7.814], [9.45, 9.495, 9.755], [4.935, 7.755, 5.503], [0.576, 4.932, 6.602], [10.242, 9.147, 5.474], [0.065, 7.358, 10.429], [8.278, 0.073, 9.57], [5.673, 2.698, 9.147], [5.98, 1.523, 8.107], [6.261, 5.829, 11.437], [5.658, 9.276, 10.774], [8.96, 4.133, 10.022], [5.914, 8.88, 14.404], [1.67, 0.915, 8.331], [10.326, 1.927, 5.844], [8.086, 10.448, 7.96], [1.994, 4.11, 9.917], [9.792, 8.973, 12.593], [4.773, 3.466, 20.052], [3.456, 6.158, 18.22], [1.42, 4.619, 23.995], [9.942, 1.888, 16.494], [8.426, 6.064, 22.465], [4.939, 6.222, 20.359], [8.496, 3.174, 17.046], [1.408, 5.165, 17.667], [8.4, 6.275, 20.238], [10.454, 9.04, 18.549], [6.669, 2.229, 21.989], [10.044, 7.474, 19.847], [1.414, 2.176, 23.932], [1.168, 0.618, 16.41], [3.169, 3.472, 23.571], [1.467, 6.75, 20.244], [6.67, 3.479, 23.576], [2.341, 3.758, 18.77], [4.924, 9.87, 23.992], [3.128, 2.285, 19.87], [10.167, 7.471, 21.974], [1.373, 0.037, 18.39], [8.158, 1.017, 20.281], [8.477, 8.84, 20.176], [8.588, 10.344, 18.628], [6.563, 2.22, 19.943], [6.674, 10.198, 22.178], [8.426, 9.876, 23.99], [5.121, 4.804, 18.616], [3.174, 4.943, 22.18], [8.555, 0.443, 16.589], [6.833, 7.651, 19.796], [10.17, 10.198, 22.168], [6.408, 6.382, 18.194], [3.168, 2.222, 21.984], [4.87, 0.998, 20.343], [4.924, 0.813, 22.469], [10.174, 8.725, 23.558], [1.421, 0.81, 22.457], [10.162, 2.225, 21.978], [10.196, 1.172, 18.458], [7.012, 3.99, 19.187], [8.063, 5.93, 16.221], [8.422, 2.183, 23.941], [4.924, 6.061, 22.468], [5.004, 6.651, 15.718], [3.175, 8.724, 23.562], [6.684, 7.477, 21.983], [3.177, 7.47, 21.979], [3.176, 10.194, 22.171], [4.918, 4.622, 24.0], [0.735, 3.785, 16.43], [5.06, 8.703, 19.823], [1.423, 7.428, 23.927], [6.559, 0.998, 18.24], [3.375, 7.463, 19.886], [6.917, 7.54, 16.319], [8.433, 7.433, 23.94], [6.673, 4.949, 22.186], [2.799, 8.787, 18.331], [8.421, 0.817, 22.463], [1.423, 6.056, 22.461], [3.497, 7.55, 16.629], [4.916, 2.179, 23.945], [5.115, 3.521, 17.1], [4.929, 7.429, 23.938], [8.423, 4.627, 23.996], [10.172, 4.943, 22.175], [3.251, 1.098, 18.165], [6.679, 8.726, 23.568], [10.169, 3.473, 23.567], [1.424, 9.87, 23.982], [6.656, 2.157, 16.428], [3.085, 2.39, 15.875], [8.41, 8.179, 15.092], [4.837, 10.277, 18.531], [6.964, 2.89, 14.54], [0.687, 6.782, 13.079], [9.499, 2.121, 14.482], [4.591, 6.739, 13.111], [8.351, 5.009, 18.033], [0.451, 8.806, 15.056], [5.026, 0.778, 15.475], [7.475, 8.638, 17.963], [9.48, 4.996, 14.352], [10.218, 5.918, 18.384], [1.787, 6.61, 16.223], [3.353, 9.026, 15.09], [7.866, 9.291, 13.493], [1.703, 0.825, 20.264]]}, "structure_after_r2SCAN": {"cell_angstrom": [10.5, 10.5, 29.0], "elements": "Si O Si O O O O O O Si O O O O Si Si O Si O Si O O O O Si O Si Si O O Si O O Si Si Si O O O Si O Si O O O Si Si Si Si O O O O O O O O O O O Si Si O O Si O O Si O O O O O O O Hf Hf O O Hf O O O Hf O O Hf O Hf O O Hf O Hf O O Hf Hf O O Hf O O Hf O O O O Hf Hf Hf O O O O O Hf O Hf O O O O O O O O Hf Hf O O O Hf Hf Hf O O O O O O Hf Hf O In Ba O In O O O Ba In Ba O O Ba O O O In O", "tags": "000101000011010100011110011110011111011001010010000110010001110111100011112121111121212121212111112212112121222211122122222112111221221212221222111111111111111111", "positions_angstrom": [[9.522, 5.212, 6.223], [1.116, 10.161, 7.433], [8.882, 2.516, 6.216], [2.726, 1.922, 11.326], [2.77, 6.05, 5.39], [8.236, 2.909, 12.331], [8.828, 3.955, 5.439], [6.67, 3.954, 8.789], [2.35, 8.626, 5.508], [1.227, 9.735, 5.844], [8.038, 7.204, 9.642], [8.629, 6.449, 12.054], [7.623, 1.512, 5.949], [4.692, 8.253, 9.909], [9.323, 7.994, 6.162], [3.252, 4.501, 8.968], [2.025, 3.406, 5.128], [4.542, 7.228, 8.673], [2.175, 1.933, 7.178], [3.9, 1.018, 10.574], [8.659, 1.445, 10.202], [0.804, 1.722, 9.404], [5.332, 1.865, 10.522], [5.944, 7.46, 7.855], [6.15, 8.318, 6.475], [4.479, 10.207, 11.404], [7.358, 6.76, 11.083], [9.509, 7.873, 9.288], [3.07, 0.53, 9.215], [8.635, 5.38, 7.59], [1.447, 2.0, 5.721], [6.764, 10.083, 10.013], [7.639, 0.333, 12.799], [4.695, 9.116, 15.174], [9.119, 2.785, 11.001], [1.474, 2.675, 10.566], [1.71, 0.561, 5.0], [4.201, 3.246, 9.001], [4.959, 8.394, 16.662], [3.375, 7.465, 5.958], [9.518, 6.581, 5.38], [7.971, 1.734, 13.507], [7.717, 8.217, 6.055], [4.02, 5.858, 9.402], [3.365, 7.484, 7.584], [2.111, 4.739, 6.104], [10.132, 7.221, 12.007], [8.258, 4.146, 8.565], [6.875, 0.624, 7.115], [3.033, 4.495, 7.399], [9.944, 7.774, 7.668], [6.585, 8.217, 11.698], [0.188, 2.877, 11.521], [5.924, 9.937, 6.567], [8.842, 2.826, 7.814], [9.424, 9.431, 9.777], [4.935, 7.755, 5.503], [0.576, 4.932, 6.602], [10.242, 9.147, 5.474], [0.042, 7.24, 10.375], [8.26, 0.014, 9.575], [5.673, 2.698, 9.148], [5.98, 1.523, 8.107], [6.192, 5.728, 11.2], [5.656, 9.241, 10.779], [8.948, 4.089, 10.03], [5.812, 8.408, 14.24], [1.67, 0.915, 8.331], [10.326, 1.927, 5.844], [8.086, 10.448, 7.96], [2.002, 4.099, 9.941], [9.782, 8.672, 12.647], [4.61, 2.808, 19.865], [3.309, 5.535, 17.99], [1.246, 3.957, 23.785], [9.795, 1.332, 16.316], [8.252, 5.402, 22.254], [4.748, 5.578, 20.15], [8.32, 2.529, 16.94], [1.256, 4.593, 17.554], [8.229, 5.644, 20.016], [10.29, 8.419, 18.326], [6.495, 1.566, 21.779], [9.865, 6.854, 19.64], [1.24, 1.513, 23.722], [1.014, 0.064, 16.225], [2.995, 2.809, 23.361], [1.298, 6.088, 19.98], [6.496, 2.816, 23.365], [2.175, 3.164, 18.635], [4.75, 9.208, 23.781], [2.959, 1.66, 19.685], [9.993, 6.809, 21.764], [1.202, -0.569, 18.2], [7.992, 0.368, 20.065], [8.301, 8.214, 19.963], [8.416, 9.718, 18.405], [6.399, 1.571, 19.744], [6.5, 9.536, 21.968], [8.252, 9.214, 23.779], [4.955, 4.165, 18.452], [3.0, 4.28, 21.969], [8.423, -0.165, 16.293], [6.66, 7.024, 19.592], [9.996, 9.535, 21.958], [6.23, 5.75, 17.988], [2.994, 1.559, 21.773], [4.704, 0.348, 20.133], [4.75, 0.15, 22.259], [9.999, 8.063, 23.347], [1.247, 0.147, 22.246], [9.988, 1.563, 21.767], [10.009, 0.54, 18.253], [6.831, 3.367, 19.028], [7.89, 5.29, 16.026], [8.248, 1.521, 23.731], [4.75, 5.398, 22.258], [4.85, 6.072, 15.438], [3.001, 8.061, 23.351], [6.51, 6.814, 21.772], [3.003, 6.807, 21.769], [3.001, 9.532, 21.961], [4.744, 3.96, 23.789], [0.581, 3.211, 16.318], [4.887, 8.061, 19.604], [1.249, 6.766, 23.717], [6.413, 0.35, 18.028], [3.207, 6.831, 19.677], [6.764, 6.899, 16.11], [8.259, 6.77, 23.73], [6.498, 4.287, 21.976], [2.621, 8.161, 18.106], [8.247, 0.154, 22.253], [1.248, 5.394, 22.25], [3.347, 6.903, 16.405], [4.742, 1.516, 23.735], [4.944, 2.905, 16.923], [4.754, 6.767, 23.728], [8.249, 3.964, 23.786], [9.998, 4.281, 21.965], [3.077, 0.498, 17.972], [6.504, 8.064, 23.357], [9.995, 2.81, 23.357], [1.25, 9.208, 23.772], [6.492, 1.554, 16.251], [2.922, 1.839, 15.69], [8.27, 7.563, 14.91], [4.654, 9.657, 18.325], [6.775, 2.322, 14.387], [0.642, 6.413, 12.934], [9.394, 1.732, 14.325], [4.412, 6.478, 12.839], [8.165, 4.387, 17.861], [0.321, 8.262, 15.054], [4.839, 0.19, 15.369], [7.316, 8.0, 17.745], [9.549, 4.626, 14.267], [10.022, 5.343, 18.153], [1.625, 5.966, 16.016], [3.222, 8.414, 14.862], [7.819, 8.994, 13.548], [1.524, 0.181, 20.059]]}, "run_times": ["melt and quench of 2 cells with the learned potential PET-MAD, 64 runs (162 atoms): 2,210 to 11,181 s each on 4 vCPUs (AMD EPYC, Intel Xeon).", "r²SCAN relaxation, 127 runs (162 atoms): 112 to 1,257 s each on 16 vCPUs (AMD EPYC, Intel Xeon).", "HSE06 single point, 4 runs (162 atoms): 539 to 985 s each on 16 vCPUs (AMD EPYC, Intel Xeon)."]}